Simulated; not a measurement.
{"formula": "BaMg11Zn", "space_group": "C2/m", "property": "plasma frequency and Fermi velocity", "method": {"name": "r²SCAN", "program": "The DFT code and BoltzTraP2 26.3.1", "known_error": "In our tests on 28 metals, its plasma frequencies missed the measured ones by 13% in the median and were mostly too high, most of all in the magnets Fe and FeSn, at 1.7 and 2.6 times the measured."}, "notes": ["BoltzTraP2 interpolated the bands from 12157 irreducible k-points. The sums over the Fermi surface are at 300 K, without spin–orbit coupling. The plasma frequency is Drude's, unscreened. All electrons are taken to have one mean free path λ, which isn't calculated. Correlations that make electrons heavier are left out."], "values": {"plasma_frequency_eV": 4.07, "rms_fermi_velocity_1e5_m_per_s": 6.49, "resistivity_times_mean_free_path_1e-16_ohm_m2": 21.0, "lowest_plasma_frequency_eV": 3.5, "highest_plasma_frequency_eV": 4.89, "resistivity_times_mean_free_path_along_best_axis_1e-16_ohm_m2": 15.4, "resistivity_times_mean_free_path_along_worst_axis_1e-16_ohm_m2": 26.2}, "structure": {"cell": {"a": 5.786, "b": 14.805, "c": 7.874, "beta": 109.79}, "sites": [["Ba", "2a", 0, 0, 0], ["Mg", "2c", 0, 0, 0.5], ["Mg", "4e", 0.25, 0.25, 0], ["Mg", "8j", 0.1023, 0.3915, 0.2304], ["Mg", "8j", 0.1727, 0.1767, 0.3593], ["Zn", "2d", 0, 0.5, 0.5]], "relaxed_in": "r²SCAN", "starting_structure": "a calculated one from the Alexandria database"}, "ground_state": {"method": "r²SCAN", "program": "dft", "energy_above_hull_meV_per_atom": 19, "magnetic_order": "none"}, "notes_on_the_results": {"notes": ["The plasma frequency is 4.89 eV at 4° from a, 3.68 along b and 3.50 at 4° from the normal to the ab plane, with a root mean square of 4.07. On their own k-mesh, these sums have 0.37 states per eV and atom at the Fermi level.", "The resistivity times λ is 15.4 × 10⁻¹⁶ Ω m² at 4° from a, 25.0 along b and 26.2 at 4° from the normal to the ab plane, with a harmonic mean of 21.0."]}, "run_times": {"this_property": ["r²SCAN single point with band energies, 17 runs (13 atoms, 160 k-points): from 13 s (bands at 77 k-points) to 74 s (bands at 2,026 k-points) on 16 vCPUs, summing to 11 min.", "BoltzTraP2, band interpolation and Boltzmann transport, 4 runs (13 atoms, 7 bands): from 4 s (77 irreducible k-points) to 18 s (1,525 irreducible k-points) on 4 vCPUs (AMD EPYC), summing to 37 s.", "BoltzTraP2, band interpolation and Boltzmann transport, 2 runs (13 atoms, 7 bands): 42 s (4,365 irreducible k-points) and 7.1 min (12,157 irreducible k-points) on 32 vCPUs (AMD EPYC).", "Together these used 7.3 vCPU-hours."]}}